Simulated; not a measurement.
{"formula": "Gd4Si3S12", "space_group": "R3c", "property": "lattice thermal conductivity", "of": {"temperature_K": 300}, "method": {"name": "the phonons' Boltzmann equation with three-phonon, four-phonon and isotope scattering but none by spins, and wave-like tunnelling between branches, on forces from r²SCAN", "program": "The DFT code, phono3py 4.13 and FourPhonon 1.3, with our own scripts for the force constants", "known_error": "In our test of r²SCAN near 300 K on 44 crystals that are bonded in three dimensions, it lay typically 13% above single crystals' measured values and 50% above polycrystals', and one in ten was off by a factor of 2. None of those was a metal or a magnet, or held hydrogen."}, "notes": ["The crystal is taken as perfectly ordered, and any mixing of its elements on one kind of site, as in a solid solution, would usually lower the conductivity, and greatly if their masses differ widely.", "The conductivity is a mean over directions, for the perfect lattice as it is at 0 K, whether or not that survives to this temperature.", "The force constants were fitted to the forces in 48 randomly displaced supercells, with Born charges found by perturbation theory with PBEsol, on the crystal as relaxed in that.", "The strongest bonds set the cubic forces' share, which says little of a loosely held atom.", "The carriers' medians are weighted by the heat that each mode carries, and that of the free path needn't be the product of the other two. These medians follow whichever modes still carry the heat, so more scattering can raise them.", "Branches are counted from the lowest at each wavevector.", "The phonons' mesh has 135 wavevectors, and a listed mode's share of the heat is that of all its equivalent wavevectors together. The modes nearest Γ also stand for the longer waves that the mesh misses, so their shares, and those of the lowest frequencies, depend on the mesh. The four-phonon rates are sampled at random, so the lifetime and share of a mode that is scattered mostly that way can be far off.", "Tunnelling between branches is in the conductivity, and is left out of the shares of the heat and of the medians.", "An element's sites are numbered in the order in which the structure lists them.", "The heat capacity and the diffusivity too are the vibrations' alone.", "Wavevectors q are in the reciprocal axes of the conventional cell. After ≡ comes the shortest equivalent one.", "The remaining notes are on the crystal's structure and ground state.", "A real form can lie above another if it is made at high pressure or temperature. DFT can also misrank two forms, as r²SCAN puts rutile above anatase, and hcp Co above bcc.", "The gap in r²SCAN is typically 20 to 30% too narrow, by our tests.", "r²SCAN can choose the wrong magnetic order, or give one to a crystal that really has none."], "caution": "The crystal's structure or ground state is in some doubt; see the notes after the results.", "structure": {"cell": {"a": 19.02, "c": 7.794}, "sites": [["Gd", "6a", 0, 0, 0], ["Gd", "18b", 0.006, 0.234, 0.2152], ["Si", "18b", 0.1474, 0.4676, 0.3296], ["S", "18b", 0.0652, 0.3982, 0.5275], ["S", "18b", 0.0856, 0.203, 0.5107], ["S", "18b", 0.1244, 0.0619, 0.2491], ["S", "18b", 0.151, 0.3802, 0.1685]], "relaxed_in": "r²SCAN", "starting_structure": "a calculated one from the Materials Project"}, "values": {"conductivity_W_per_m_K": 0.6, "conductivity_by_axis_W_per_m_K": {"a": 0.45, "b": 0.45, "c": 0.9}, "isotopically_pure_conductivity_W_per_m_K": 0.6, "conductivity_in_100_nm_grains_W_per_m_K": 0.54, "conductivity_by_axis_within_one_100_nm_grain_W_per_m_K": {"a": 0.42, "b": 0.42, "c": 0.79}, "frequency_below_which_heat_is_carried_in_100_nm_grains_cm-1": {"50%": 40, "90%": 130}, "percent_of_heat_by_the_lowest_three_branches_in_100_nm_grains": 44, "lattice_thermal_diffusivity_mm2_per_s": 0.36, "isochoric_heat_capacity_MJ_per_m3_K": 1.69, "heat_carriers": {"median_free_path_nm": 7.1, "median_speed_km_per_s": 1.7, "median_lifetime_ps": 4.6, "percent_of_heat_capacity_that_carries_half_the_heat": 0.49}, "frequency_below_which_heat_is_carried_cm-1": {"50%": 38, "90%": 118}, "percent_of_heat_by_frequency_cm-1": {"0 to 20": 12, "20 to 40": 39, "40 to 60": 27, "60 to 80": 7, "80 to 100": 4, "100 to 120": 1, "120 to 140": 3, "140 to 160": 1, "160 to 180": 1, "180 to 200": 1, "over 200": 5}, "percent_of_heat_by_branch": {"1": 18, "2": 24, "3": 4, "4": 7, "5": 16, "6": 2, "7 to 114": 29}, "modes_that_carry_the_most_heat": [{"branch": 5, "at": "q = (0, 0, 1/5)", "equivalent_wavevectors": 2, "frequency_cm-1": 42, "speed_km_per_s": 4.5, "lifetime_ps": 12, "percent_of_heat": 11.0}, {"branch": 2, "at": "q = (1/3, 0, 0)", "equivalent_wavevectors": 6, "frequency_cm-1": 16, "speed_km_per_s": 2.2, "lifetime_ps": 24, "percent_of_heat": 10.5}, {"branch": 1, "at": "q = (0, 1/3, 1/5)", "equivalent_wavevectors": 6, "frequency_cm-1": 25, "speed_km_per_s": 2.0, "lifetime_ps": 10, "percent_of_heat": 4.4}, {"branch": 2, "at": "q = (0, 1/3, 1/5)", "equivalent_wavevectors": 6, "frequency_cm-1": 26, "speed_km_per_s": 2.2, "lifetime_ps": 7.2, "percent_of_heat": 3.6}, {"branch": 4, "at": "q = (1/3, 0, 0)", "equivalent_wavevectors": 6, "frequency_cm-1": 28, "speed_km_per_s": 2.5, "lifetime_ps": 6.2, "percent_of_heat": 3.5}, {"branch": 2, "at": "q = (1/3, 0, 1/5)", "equivalent_wavevectors": 6, "frequency_cm-1": 26, "speed_km_per_s": 1.9, "lifetime_ps": 7.9, "percent_of_heat": 2.9}, {"branch": 2, "at": "q = (0, 0, 1/5)", "equivalent_wavevectors": 2, "frequency_cm-1": 20, "speed_km_per_s": 2.3, "lifetime_ps": 12, "percent_of_heat": 2.8}, {"branch": 1, "at": "q = (0, 0, 1/5)", "equivalent_wavevectors": 2, "frequency_cm-1": 20, "speed_km_per_s": 2.3, "lifetime_ps": 12, "percent_of_heat": 2.8}], "heat_capacity_weighted_anharmonic_linewidth_percent_of_frequency": 3.2, "cubic_forces_at_classical_thermal_displacements_percent_of_harmonic": 16, "four_phonon_percent_of_heat_carrying_phonons_scattering": 16, "tunnelling_percent_of_conductivity": 37}, "ground_state": {"method": "r²SCAN", "program": "dft", "energy_above_hull_meV_per_atom": 15, "magnetic_order": "antiferromagnetic", "kind_of_order_is_decided_in_this_method": false}, "notes_on_the_results": {"notes": ["The forces are those of the antiferromagnetic state that was calculated, at 0 K. Its spins then have less symmetry than the crystal, so the fit averages the force constants over their domains, and misses the harmonic forces by 0.3%. Heat that the spins carry is left out, and so is their scattering of phonons. That scattering would lower the lattice's part, above all where the spins are disordered. In our test at 300 K, MnF₂, MnO and MnTe, and NiO and Fe₂O₃ with a U, came out at 0.7 to 1.4 times their measured conductivities, but Cr₂O₃ at 3.4 times.", "The conductivity would be 15% higher without four-phonon scattering, and unchanged in the relaxation-time approximation.", "Our own correction for the longest sound waves, which phono3py's mesh samples poorly, gives 13% of the conductivity.", "The grains' walls are taken to scatter every phonon. The conductivity in grains includes 0.22 W/(m K) of tunnelling, which was calculated again with the walls' scattering added to the modes' widths. The values by axis within one grain include tunnelling.", "Tunnelling isn't calculated again for the mean values without four-phonon scattering and with one isotope of each element, but is held at 0.22 W/(m K).", "By the fitted force constants, the lowest optical mode at Γ is 25 cm⁻¹, with 78% of its kinetic energy on Gd (75% on Gd2) and 20% on S; and the lowest mode of the waves that double the cell, at q = (0, 1/2, 1) ≡ (1/2, 1/2, 0), is 26 cm⁻¹, with 79% of its kinetic energy on Gd (70% on Gd2) and 18% on S. Under 40 cm⁻¹ the fit can be off by tens of cm⁻¹, and can hide a weak instability. A mode can be low because its atoms are heavy, so these shares needn't show which atom is held most loosely.", "A separate calculation of its harmonic spectrum, by frozen waves, found no imaginary mode at its own wavevectors.", "The remaining notes are on the crystal's structure and ground state.", "The crystal lies 15 meV per atom above another structure of this formula, a measured one (COD 1535101) in space group P2_1/c.", "The magnetic order is undecided, since the lowest states are too close to rank with confidence."]}, "run_times": {"this_property": ["Drawing of randomly displaced supercells: 3 s on 4 vCPUs (Intel Xeon).", "r²SCAN single point, 52 runs (spin-polarised): from 55 s (114 atoms, 3 k-points) to 12 min (190 atoms, 2×2×2 k-mesh) on 16 vCPUs (Intel Xeon), summing to 2.5 h.", "PBEsol single point, 2 runs (38 atoms, spin-polarised): 59 s (3×3×3 k-mesh) and 63 s (48 k-points) on 16 vCPUs (Intel Xeon).", "PBEsol relaxation (38 atoms, 3×3×3 k-mesh, spin-polarised, 11 steps): 2.9 min on 16 vCPUs (Intel Xeon).", "PBEsol single point with band energies, 3 runs (38 atoms, 48 k-points, spin-polarised): from 90 s (bands at 16 k-points) to 2.7 min (bands at 72 k-points) on 16 vCPUs (Intel Xeon), summing to 5.9 min.", "PBEsol DFPT permittivity and Born charges with their ground state (38 atoms, 36 k-points, further k-points of its own for the field's response, spin-polarised): 10 min on 16 vCPUs (Intel Xeon).", "phono3py and FourPhonon, phonon Boltzmann transport with three-phonon scattering and randomly sampled four-phonon processes, after a fit of force constants to given forces (38 atoms, 135 three-phonon q-points): 7.2 min on 16 vCPUs (Intel Xeon).", "Together these used 47 vCPU-hours."]}}